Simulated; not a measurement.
{"formula": "Co(BF4)2", "space_group": "C2/c", "property": "electric field gradients and quadrupole couplings", "method": {"name": "r²SCAN+U+rVV10 (U = 2.3 eV on Co)", "program": "dft", "known_error": "In our tests on 74 crystals, none a known magnet or with a U, 83 quadrupole couplings lay typically 10% from the measured ones, but small ones can be far off, and in four salts with nearly degenerate d orbitals Fe's Mössbauer splittings were mostly 1.6 to 3 times too large."}, "notes": ["The gradients are for atoms at rest. Vzz is the tensor's principal value of largest size. A coupling is the size of eQVzz/h, for the isotope's tabulated quadrupole moment Q (Stone, IAEA, INDC(NDS)-0833, 2021). A site's number counts its element's sites in the structure's order.", "The gradients are those of the magnetic state, whose order, uneven filling of the orbitals or slight distortion can give a site a gradient or an asymmetry that the structure's symmetry forbids. Where it makes a site's atoms differ, the largest is given. An NQR line leaves out the hyperfine field of that order, which would split it.", "The remaining notes are on the crystal's structure and ground state.", "In our tests on five chlorides and bromides, the gap in r²SCAN with a U was up to 1.5 eV too narrow. We have tested no fluoride, whose gap may be several eV too narrow.", "r²SCAN+U+rVV10 can choose the wrong magnetic order, or give one to a crystal that really has none."], "caution": "The crystal's structure or ground state is in some doubt; see the notes after the results.", "structure": {"cell": {"a": 12.194, "b": 6.356, "c": 8.744, "beta": 132.51}, "sites": [["Co", "4e", 0, 0.0322, 0.25], ["B", "8f", 0.0896, 0.2585, 0.0351], ["F", "8f", 0.0599, 0.2053, 0.6436], ["F", "8f", 0.1064, 0.2345, 0.2125], ["F", "8f", 0.1303, 0.451, 0.0272], ["F", "8f", 0.1713, 0.0948, 0.0366]], "relaxed_in": "r²SCAN+U+rVV10 (U = 2.3 eV on Co)", "starting_structure": "a calculated one from the Alexandria database"}, "values": {"sites": {"Co": {"Vzz_1e21_V_per_m2": -6.08, "asymmetry": 0.76, "isotope": "59Co", "quadrupole_coupling_size_MHz": 61.8, "highest_NQR_line_MHz": 12.4}, "B": {"Vzz_1e21_V_per_m2": -0.83, "asymmetry": 0.05, "Vzz_axis": "towards a neighbouring F", "isotope": "11B", "quadrupole_coupling_size_MHz": 0.816, "highest_NQR_line_MHz": 0.408}, "F1": {"Vzz_1e21_V_per_m2": 12.7, "asymmetry": 0.46}, "F2": {"Vzz_1e21_V_per_m2": 15.6, "asymmetry": 0.35}, "F3": {"Vzz_1e21_V_per_m2": 15.1, "asymmetry": 0.06}, "F4": {"Vzz_1e21_V_per_m2": 13.1, "asymmetry": 0.6}}}, "ground_state": {"method": "r²SCAN+U+rVV10", "program": "dft", "energy_above_hull_meV_per_atom": 11, "magnetic_order": "ferromagnetic", "kind_of_order_is_decided_in_this_method": false}, "notes_on_the_results": {"notes": ["Among the atoms of B, Vzz lies along 2 different directions.", "By Löwdin's projections, B's p orbital along the axis of Vzz holds 0.53 electrons, and the two across it 0.50 each on average. These counts move charge from anions to cations, so they compare only between sites with like neighbours, and to about 0.03 electron. In our tests an imbalance of under 0.2 electron followed the gradient poorly.", "The remaining notes are on the crystal's structure and ground state.", "Started from a learned potential's guess instead, DFT relaxes the crystal into another form, with space group C2/c and 10.73 Å³ per atom, which is 33 meV per atom lower, and which the energy above the hull doesn't count.", "The magnetic order is undecided, since the lowest states are too close to rank with confidence.", "The gap depends on the order: in r²SCAN+U+rVV10 and on the same k-points, another state, with opposed spins and no net moment, has a gap that is 0.06 eV wider.", "The electrons with a U may settle in several states, and this is the lowest that a search found in this cell."]}, "run_times": {"this_property": ["r²SCAN+U+rVV10 single point with electric field gradients (22 atoms, 144 k-points, spin-polarised): 47 s on 16 vCPUs (AMD EPYC).", "r²SCAN+U+rVV10 single point (22 atoms, 144 k-points, spin-polarised): 47 s on 16 vCPUs (AMD EPYC).", "Together these used 25 vCPU-minutes."]}}